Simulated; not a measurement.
{"formula": "BaGeS2", "space_group": "Pmc2_1", "property": "Bader charges", "method": {"name": "r²SCAN+rVV10, with Bader's analysis of the density", "program": "our DFT code", "known_error": "In our tests on over 100 crystals, our DFT code's and VASP's mean charges of an element differed by 0.01 e in the median, and by about 0.3 e at most, in perchlorates, where our DFT code's match a calculation with all the electrons."}, "notes": ["Sites are numbered by element in the order of the structure's list, and are given only where an element's atoms differ by 0.05 e or more.", "A Bader charge is not an oxidation state: in a salt it's usually smaller, and in an alloy it also counts how the atoms share the space.", "Our own script averages the atoms' charges, and gives any maximum of the density on a bond between two like atoms of a non-metal or metalloid to those atoms.", "The remaining notes are on the crystal's structure and ground state.", "The gap in r²SCAN+rVV10 is typically 20 to 30% too narrow, by our tests."], "structure": {"cell": {"a": 4.142, "b": 4.409, "c": 11.375}, "sites": [["Ba", "2a", 0, 0.1956, 0], ["Ge", "2b", 0.5, 0.3881, 0.2334], ["S", "2a", 0, 0.2873, 0.7174], ["S", "2b", 0.5, 0.3089, 0.4294]], "relaxed_in": "r²SCAN+rVV10", "starting_structure": "a calculated one from the Open Quantum Materials Database"}, "values": {"mean_charges_e": {"Ba": 1.45, "Ge": 0.74, "S": -1.09}, "charges_of_unlike_sites_e": {"S1": -1.04, "S2": -1.15}, "mean_basin_volumes_Å3": {"Ba": 25.1, "Ge": 20.7, "S": 29.1}}, "ground_state": {"method": "r²SCAN+rVV10", "program": "our DFT code", "energy_above_hull_meV_per_atom": 119, "magnetic_order": "none"}, "notes_on_the_results": {"notes": ["The remaining notes are on the crystal's structure and ground state.", "Another structure of this formula, one built by analogy with a form of BaSnS₂, in space group P2_1/c, lies 18 meV per atom below the crystal."]}, "run_times": {"this_property": ["Our DFT code, r²SCAN+rVV10 single point with Bader charges (8 atoms, 196 k-points): 28 s on 4 vCPUs (AMD EPYC)."]}}